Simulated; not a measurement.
{"formula": "ScZrSi2", "space_group": "Amm2", "property": "Bader charges", "method": {"name": "r²SCAN, with Bader's analysis of the density", "program": "our DFT code", "known_error": "In our tests on over 100 crystals, our DFT code's and VASP's mean charges of an element differed by 0.01 e in the median, and by about 0.3 e at most, in perchlorates, where our DFT code's match a calculation with all the electrons."}, "notes": ["A Bader charge is not an oxidation state: in a salt it's usually smaller, and in an alloy it also counts how the atoms share the space.", "Our own script averages the atoms' charges, and gives any maximum of the density on a bond between two like atoms of a non-metal or metalloid to those atoms.", "Electrons between the atoms, as in an electride, count as an atom's unless the density has a maximum there."], "structure": {"cell": {"a": 3.724, "b": 3.858, "c": 9.92}, "sites": [["Sc", "2a", 0, 0, 0], ["Zr", "2b", 0.5, 0, 0.2826], ["Si", "2a", 0, 0, 0.7237], ["Si", "2b", 0.5, 0, 0.5626]], "relaxed_in": "r²SCAN", "starting_structure": "a calculated one from the Open Quantum Materials Database"}, "values": {"mean_charges_e": {"Sc": 1.47, "Zr": 1.32, "Si": -1.39}, "mean_basin_volumes_Å3": {"Sc": 11.3, "Zr": 15.7, "Si": 22.1}}, "ground_state": {"method": "r²SCAN", "program": "our DFT code", "energy_above_hull_meV_per_atom": 11, "magnetic_order": "none"}, "run_times": {"this_property": ["Our DFT code, r²SCAN single point with Bader charges (4 atoms, 2,940 k-points): 37 s on 4 vCPUs (AMD EPYC)."]}}